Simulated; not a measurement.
{"formula": "CuCoPdO4", "space_group": "Imma", "property": "spin–orbit splittings at the band edges", "method": {"name": "r²SCAN with spin–orbit coupling", "program": "dft", "known_error": "In our tests on 11 semiconductors with no atom heavier than tellurium, r²SCAN's split-off energies were typically 5% under the measured ones (in Carrier and Wei, arXiv:cond-mat/0403409), while its gaps are usually too narrow, and its spin splittings have had only one test against measurement (Sakano et al., arXiv:1205.3005)."}, "notes": ["The bands, and so the gap, were made self-consistent with spin–orbit coupling, with no atom moved.", "The crystal has an inversion, which with time reversal keeps every level twofold, so no band's spins are split.", "Coordinates of k are in the reciprocal axes of the conventional cell.", "The remaining notes are on the crystal's structure and ground state.", "r²SCAN binds monovalent Cu in oxides too weakly against divalent Cu and the metal, by about 0.1 eV for each Cu atom in our test against measurement. So it makes Cu₂O unstable against CuO and Cu, though the real one is stable.", "r²SCAN+U puts Cu's and Ag's filled d levels too high, so such a compound's gap is typically 0.8 to 1.5 eV too narrow, and can close."], "caution": "The crystal's structure or ground state is in some doubt; see the notes after the results.", "structure": {"cell": {"a": 5.743, "b": 5.998, "c": 8.312}, "sites": [["Cu", "4e", 0, 0.25, 0.6337], ["Co", "4c", 0.25, 0.25, 0.25], ["Pd", "4a", 0, 0, 0], ["O", "8h", 0, 0.0351, 0.2432], ["O", "8i", 0.2364, 0.25, 0.0185]], "relaxed_in": "r²SCAN+U (U = 2.3 eV on Co)", "starting_structure": "a calculated one from the Alexandria database"}, "values": {"r²SCAN_gap_without_the_coupling_eV": 0.46, "r²SCAN_gap_with_the_coupling_eV": 0.44, "valence_top_at": "Γ", "conduction_bottom_at": "zone-boundary point k = (0, 0, 1)", "valence_split_off_energy_eV": 0.11, "valence_spin_splitting_meV": 0, "valence_spin_splitting_coefficient_α_eV_Å": 0, "conduction_spin_splitting_meV": 0, "conduction_spin_splitting_coefficient_α_eV_Å": 0}, "ground_state": {"method": "r²SCAN+U", "program": "dft", "energy_above_hull_meV_per_atom": 36, "magnetic_order": "none"}, "notes_on_the_results": {"notes": ["Without the coupling, the valence edge at Γ has three levels within 201 meV. With it, the second pair of levels there lies 96 meV lower than the first, and the third 240 meV lower. That fits one threefold level which the crystal field has split, with a split-off energy of 112 meV, though the levels' orbitals weren't examined.", "Without the coupling, the conduction edge isn't a threefold level that lies clear of the other bands, so it gets no split-off energy.", "The remaining notes are on the crystal's structure and ground state.", "One compound that might be among its lowest competing phases, Cu₅Co₁₉O₃₂ (structure by analogy, space group R3m, with 56 atoms in its primitive cell), went uncalculated, so the energy above the hull may be too low."]}, "run_times": {"this_property": ["r²SCAN single point, 2 runs (14 atoms): 7 s (4×4×4 k-mesh) and 16 s (300 k-points) on 4 vCPUs (AMD EPYC).", "r²SCAN single point with band energies (14 atoms, 192 k-points, bands at 176 k-points): 9 s on 16 vCPUs (AMD EPYC).", "r²SCAN single point with band energies (14 atoms, 192 k-points, bands at 8 k-points): 12 s on 4 vCPUs (AMD EPYC).", "r²SCAN+SOC single point with band energies (14 atoms, 5×5×5 k-mesh, with a search for the band edges over many further k-points): 13 s on 16 vCPUs (AMD EPYC).", "Together these used 8.2 vCPU-minutes."]}}